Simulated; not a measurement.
{"formula": "C14H13NO6", "space_group": "P-1", "property": "orbital make-up of the electronic states", "method": {"name": "r²SCAN+rVV10, with Löwdin's projections of the states", "program": "our DFT code", "known_error": "In our tests on 61 crystals, our DFT code and VASP agreed within 0.05 eV on a centre and 1 point on a share nine times in ten, but another choice of orbitals often changes a share by 10 to 60% of itself, and typically moves a centre by 0.1 eV, or by 0.3 for an early metal's d and 0.7 for a metal's p."}, "notes": ["Our DFT code projects the states on free atoms' orbitals, made orthogonal by Löwdin's method, and our own script averages over energy, so counts and shares are approximate.", "A shell's centre is the mean energy of the middle 80% of its filled states, over all its element's atoms, and its marks are the means around their 10% and 90% points. Its count includes its share of the bonds, so a formally empty shell has one too.", "Energies are from the valence-band top, and states are counted down to −12 eV. A shell may have gaps between its marks, so its centre is a mean and needn't be a level. Weight in a distant band can pull a mark far out, and the centre too.", "The shares of the highest filled and the lowest empty state are means over any states that are degenerate with them. Those within 0.3 eV can differ, since a flatter band nearby can outweigh that state.", "The rest of the states lies in shells that aren't named, such as most elements' outer s, or in no orbital, as between the atoms."], "caution": "Some of these results are doubtful; see the notes after them.", "values": {"filled_shells": {"C 2p": {"electrons_per_atom": 2.5, "centre_eV": -5.75, "lower_mark_eV": -9.6, "upper_mark_eV": -1.9}, "H 1s": {"electrons_per_atom": 0.6, "centre_eV": -6.71, "lower_mark_eV": -10.2, "upper_mark_eV": -3.9}, "O 2p": {"electrons_per_atom": 4.6, "centre_eV": -4.5, "lower_mark_eV": -8.7, "upper_mark_eV": -1.6}, "N 2p": {"electrons_per_atom": 3.0, "centre_eV": -6.72, "lower_mark_eV": -10.1, "upper_mark_eV": -3.0}}, "shares_within_0.3_eV_of_the_valence_band_top_percent": {"C 2p": 62, "O 2p": 36, "the rest": 1}, "shares_within_0.3_eV_of_the_conduction_band_bottom_percent": {"C 2p": 66, "N 2p": 17, "O 2p": 13, "H 1s": 1, "the rest": 3}, "shares_of_the_highest_filled_state_percent": {"C 2p": 62, "O 2p": 37, "the rest": 1}, "shares_of_the_lowest_empty_state_percent": {"C 2p": 65, "N 2p": 17, "O 2p": 14, "H 1s": 1, "the rest": 3}}, "structure": {"cell": {"a": 6.798, "b": 8.799, "c": 11.302, "alpha": 103.24, "beta": 97.38, "gamma": 110.53}, "sites": [["C", "2i", -0.0068, 0.357, 0.3301], ["C", "2i", 0.0629, 0.5152, 0.3116], ["C", "2i", 0.1477, 0.5993, 0.894], ["C", "2i", 0.1489, 0.783, 0.7682], ["C", "2i", 0.22, 0.7607, 0.8816], ["C", "2i", 0.2302, 0.959, 0.7569], ["C", "2i", 0.2249, 0.1294, 0.6264], ["C", "2i", 0.247, 0.9554, 0.2578], ["C", "2i", 0.2532, 0.1527, 0.1285], ["C", "2i", 0.3188, 0.3137, 0.1134], ["C", "2i", 0.3229, 0.1285, 0.242], ["C", "2i", 0.458, 0.4536, 0.2134], ["C", "2i", 0.465, 0.2697, 0.3416], ["C", "2i", 0.4712, 0.568, 0.6738], ["H", "2i", 0.0493, 0.3425, 0.419], ["H", "2i", 0.0461, 0.659, 0.1905], ["H", "2i", 0.1764, 0.6301, 0.3819], ["H", "2i", 0.1677, 0.2109, 0.6882], ["H", "2i", 0.1574, 0.1097, 0.5291], ["H", "2i", 0.2, 0.5702, 0.9774], ["H", "2i", 0.1489, 0.0425, 0.0516], ["H", "2i", 0.1386, 0.2445, 0.947], ["H", "2i", 0.3321, 0.8667, 0.9587], ["H", "2i", 0.4003, 0.1815, 0.6456], ["H", "2i", 0.3666, 0.4598, 0.5953], ["H", "2i", 0.4805, 0.1265, 0.4394], ["H", "2i", 0.507, 0.5782, 0.1993], ["O", "2i", 0.1061, 0.8336, 0.1682], ["O", "2i", 0.1487, 0.9635, 0.6448], ["O", "2i", 0.2526, 0.3456, 0.0072], ["O", "2i", 0.3552, 0.0819, 0.8406], ["O", "2i", 0.3227, 0.9361, 0.3585], ["O", "2i", 0.4556, 0.7476, 0.549], ["N", "2i", -0.0086, 0.5326, 0.2013]], "relaxed_in": "r²SCAN+rVV10", "starting_structure": "a measured one from the Crystallography Open Database"}, "ground_state": {"method": "r²SCAN+rVV10", "program": "our DFT code", "energy_above_hull_meV_per_atom": 211, "magnetic_order": "none"}, "notes_on_the_results": {"notes": ["What a shell has below the lowest energy that is counted, as in the 2s bands of N, O and F, is left out, so its count can be short. That limit may run through a band here, so the marks and centres of H 1s and N 2p may depend on it.", "The remaining notes are on the crystal's structure and ground state.", "Its volume ends 10% smaller than in the measured structure from which it began. The calculation leaves out thermal and zero-point expansion.", "In our tests on crystals of molecules, so narrow a gap in r²SCAN+rVV10 was typically 25 to 40% narrower than HSE06's, which may itself be too narrow."]}, "run_times": {"this_property": ["Our DFT code, r²SCAN+rVV10 single point with density of states (68 atoms, 48 k-points, 378-point k-mesh for the density of states): 6.5 min on 16 vCPUs (AMD EPYC)."]}}